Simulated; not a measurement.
{"formula": "Sr2Ir4AlSi3", "space_group": "P-4m2", "property": "optical response and colour of a metal", "method": {"name": "r²SCAN", "program": "dft", "known_error": "In our tests on 21 metals, its reflectance near 633 nm missed the measured one by 4 percentage points in the median, but by 19 to 28 in copper, TiN and AuAl₂, and in an earlier test by 38 in VN."}, "notes": ["The spectrum is that of independent particles, without local fields or spin–orbit coupling. The free electrons' damping isn't calculated, but taken as 0.1 eV. The transitions between bands are smeared by 0.1 eV, and their lifetimes, which would smooth peaks and dips, are left out.", "A reflectance is a flat surface's at normal incidence, and the colour is that of its mirror reflection in daylight. They and ε are means over polarisations. The film is free-standing and has that mean ε, and the sunlight is AM1.5G. The sphere is far smaller than the wavelength, and a value for a range is a mean over photon energy. The dip is the lowest clear local minimum from 390 to 750 nm, and its place is only rough.", "The lowest plasmon is taken as the first energy at which ε₁ rises through zero with an ε₂ under 2, or under 5 if that zero is sharp. The strongest peak of energy loss can lie far higher. Over 8 eV ε₁ often grazes zero, so the plasmon can be many eV wide, and another zero could have counted. Its energy hasn't been tested against measurement."], "values": {"unscreened_plasma_energy_of_free_electrons_eV": 4.05, "least_unscreened_plasma_energy_over_polarisations_eV": 3.14, "polarisation_of_plasmon_and_onset": "across c", "lowest_plasmon_eV": 16.99, "interband_onset_eV": null, "reflectance_percent": {"450 nm": 48, "550 nm": 48, "633 nm": 54, "650 nm": 54}, "permittivity_at_633_nm": {"ε1": -1.7, "ε2": 16}, "dip_in_reflectance": {"wavelength_nm": 520, "reflectance_percent": 44}, "interband_ε2": {"0.5 eV": 54, "0.75 eV": 46, "1 eV": 31, "1.25 eV": 27, "1.5 eV": 20, "2 eV": 15, "3 eV": 13, "5 eV": 5.4}, "plasmonic_quality_−ε1/ε2_at_633_nm": 0.1, "colour_CIELAB": {"L*": 76, "a*": 6, "b*": 1, "C*": 6}, "sunlight_absorbed_by_an_opaque_piece_percent": 43, "daylight_through_a_10_nm_film_percent": 32, "width_of_hyperbolic_range_eV": 0.0, "absorption_of_a_small_sphere_in_water_um2_per_um3": {"400 to 700 nm": 18, "700 to 1350 nm": 6.0}, "mean_interband_ε2_from_800_to_2500_nm": 35}, "structure": {"cell": {"a": 4.166, "c": 10.254}, "sites": [["Sr", "2g", 0, 0.5, 0.2486], ["Ir", "1a", 0, 0, 0], ["Ir", "1b", 0.5, 0.5, 0], ["Ir", "2g", 0, 0.5, 0.6318], ["Al", "1c", 0.5, 0.5, 0.5], ["Si", "1d", 0, 0, 0.5], ["Si", "2g", 0, 0.5, 0.8791]], "relaxed_in": "r²SCAN", "starting_structure": "a calculated one from the Alexandria database"}, "ground_state": {"method": "r²SCAN", "program": "dft", "energy_above_hull_meV_per_atom": 41, "magnetic_order": "none"}, "notes_on_the_results": {"notes": ["The free electrons' plasma energy is 4.05 eV (4.4 across c and 3.1 along c). The plasmon is given for light polarised across c, where the crystal conducts best. That polarisation's ε₁ first rises through zero at 1.03 eV, but with an ε₂ of 21 that is too damped to count as a plasmon. The lowest zero that is sharp, or has little loss, is the plasmon at 16.99 eV.", "Up to 8 eV, the mean ε₂ of the transitions between bands has a local peak of 54 at 0.5 eV. For light polarised across c, the ε₂ of the transitions between bands is already over 1 at 0.3 eV, the lowest energy that is looked at, so no onset is given. A clear window, in which it stays under 1 just above the plasmon, is looked for only where the plasmon lies under 5 eV.", "At 633 nm, by axis, ε is 1.7 + 17i across c and −8.5 + 14i along c. Depending on the polarisation, it reflects 49% across c and 63% along c, a contrast of 13 points by the unrounded values.", "The absorption of a small sphere of it in water has no strong, clear peak between 0.5 and 5 eV, but rises to 63 μm² per μm³ by 5 eV. The sphere's plasmon needs ε₁ near −3.5 and a small ε₂.", "From 1.29 eV to 2.48 eV, ε₁ is negative for one polarisation and positive for another, and that is the widest of several such stretches. But to count as hyperbolic it has to be larger in size than ε₂ in both, and no such range is 0.05 eV wide. Within that stretch it comes nearest at 2.34 eV, where ε is 3.2 + 15i across c and −1.8 + 7.9i along c."]}, "run_times": {"this_property": ["r²SCAN single point with independent-particle optics (10 atoms, 384 k-points, 192-point k-mesh for the optics, 139 bands, k·p interpolation between the k-points): 80 s on 4 vCPUs (AMD EPYC)."]}}